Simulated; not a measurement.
{"formula": "Ta4GaC2", "space_group": "Cmcm", "property": "electric field gradients and quadrupole couplings", "method": {"name": "r²SCAN", "program": "dft", "known_error": "In our tests on 74 crystals, 83 quadrupole couplings of various elements lay typically 10% from the measured ones, and within 25% four times in five, though small ones can be far off."}, "notes": ["The gradients are for atoms at rest. Vzz is the tensor's principal value of largest size. A coupling is the size of eQVzz/h, for the isotope's tabulated quadrupole moment Q (Stone, IAEA, INDC(NDS)-0833, 2021). A site's number counts its element's sites in the structure's order.", "Spin–orbit coupling is left out, which can move the gradients at and beside Ta. In our tests it moved some heavy elements' by next to nothing, and Bi's in Bi₂Se₃ by over half."], "caution": "Some of these results are doubtful; see the notes after them.", "structure": {"cell": {"a": 3.275, "b": 10.547, "c": 11.104}, "sites": [["Ta", "4a", 0, 0, 0], ["Ta", "4c", 0, 0.4171, 0.25], ["Ta", "8f", 0, 0.2645, 0.6089], ["Ga", "4c", 0, 0.1047, 0.25], ["C", "8f", 0, 0.3633, 0.0614]], "relaxed_in": "r²SCAN", "starting_structure": "a calculated one from the Alexandria database"}, "values": {"sites": {"Ta1": {"Vzz_1e21_V_per_m2": 23.4, "asymmetry": 0.36, "isotope": "181Ta", "quadrupole_coupling_size_MHz": 1790, "highest_NQR_line_MHz": 379}, "Ta2": {"Vzz_1e21_V_per_m2": 21.3, "asymmetry": 0.98, "isotope": "181Ta", "quadrupole_coupling_size_MHz": 1635, "highest_NQR_line_MHz": 314}, "Ta3": {"Vzz_1e21_V_per_m2": -20.5, "asymmetry": 0.39, "isotope": "181Ta", "quadrupole_coupling_size_MHz": 1569, "highest_NQR_line_MHz": 331}, "Ga": {"Vzz_1e21_V_per_m2": 1.45, "asymmetry": 0.22, "Vzz_axis": "along c", "isotope": "69Ga", "quadrupole_coupling_size_MHz": 6.0, "highest_NQR_line_MHz": 3.02}, "C": {"Vzz_1e21_V_per_m2": -0.85, "asymmetry": 0.27}}}, "ground_state": {"method": "r²SCAN", "program": "dft", "energy_above_hull_meV_per_atom": 63, "magnetic_order": "none"}, "notes_on_the_results": {"notes": ["By Löwdin's projections, Ga's p orbital along the axis of Vzz holds 0.93 electrons, and the two across it 0.87 each on average. These counts move charge from anions to cations, so they compare only between sites with like neighbours, and to about 0.03 electron. In our tests an imbalance of under 0.2 electron followed the gradient poorly.", "At Ta1, Ta2, Ta3 and C, a coarser mesh of k-points may change the gradient by up to a quarter, or by 0.04 × 10²¹ V/m² where it is small.", "Where the asymmetry is near 1, Vzz's sign and axis say little."]}, "run_times": {"this_property": ["r²SCAN single point with electric field gradients, 2 runs (14 atoms): 9 s (450 k-points) and 16 s (960 k-points) on 16 vCPUs (AMD EPYC).", "r²SCAN single point (14 atoms, 450 k-points): 15 s on 16 vCPUs (AMD EPYC).", "Together these used 11 vCPU-minutes."]}}